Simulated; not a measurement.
{"formula": "HgS", "space_group": "Pmmn", "property": "band gap under pressure", "method": {"name": "r²SCAN+rVV10, from cells of slightly less and more volume with the shape and atoms relaxed, at 0 K", "program": "dft", "known_error": "In our tests of r²SCAN on nine mostly stiff crystals without moments, the gap's dE/d ln V was on average 1.0 eV from the measured one and its dE/dP 7 meV per GPa, though a soft crystal's error per GPa can be many times that."}, "notes": ["Its molecules, chains or layers are only weakly bound to one another, so the modulus, and any slope per GPa, is rough.", "The slopes leave out spin–orbit coupling, which can change them."], "caution": "The crystal's structure or ground state is in some doubt; see the notes after the results.", "values": {"gap_slope_with_pressure_meV_per_GPa": -61.3, "gap_slope_with_log_volume_eV": 1.39, "least_direct_gap_slope_with_log_volume_eV": 1.39, "hydrostatic_bulk_modulus_GPa": 22.6}, "measured": ["Measured on HgS (cinnabar, P3121): bulk modulus 19.4 GPa (powder, compressibility data).", "Measured on HgS (cinnabar, P3121): bulk modulus 19.4 GPa (diamond-anvil powder XRD)."], "structure": {"origin_choice": 2, "cell": {"a": 4.221, "b": 12.604, "c": 5.672}, "sites": [["Hg", "2a", 0.25, 0.25, 0.0005], ["Hg", "4e", 0.25, 0.6094, 0.572], ["S", "2b", 0.25, 0.75, 0.2569], ["S", "4e", 0.25, 0.0692, 0.2108]], "relaxed_in": "r²SCAN+rVV10", "starting_structure": "a calculated one from the Alexandria database"}, "ground_state": {"method": "r²SCAN+rVV10", "program": "dft", "energy_above_hull_meV_per_atom": 120, "band_gap_eV": 0.36, "band_gap_with_spin_orbit_eV": 0.35, "magnetic_order": "none"}, "notes_on_the_results": {"notes": ["With 1% less and more volume (steps of 0.01 in ln V), and the shape and atoms relaxed, the pressure changes by +0.24 and −0.21 GPa, which is a bulk modulus of 22.6 GPa. Each 1% of volume changes a by 0.00%, b by 0.71% and c by 0.29%.", "The r²SCAN+rVV10 gap changes by −15 meV when squeezed and by +13 meV when stretched, so dE/d ln V is 1.39 eV and dE/dP is −61.3 meV per GPa.", "The gap stays direct, so the least direct gap has nearly the same slope.", "The remaining notes are on the crystal's structure and ground state.", "The crystal's relaxation moved far from the starting structure.", "The crystal lies 120 meV per atom above another structure of this formula, a measured one (COD 9012082) in space group P3_221.", "In r²SCAN+rVV10, a gap as narrow as this crystal's is often half the real one, or less."]}, "run_times": {"this_property": ["r²SCAN+rVV10 relaxation in a fixed cell, 8 runs (12 atoms, 140 k-points): from 7 s (1 step) to 18 s (6 steps) on 16 vCPUs, summing to 85 s.", "r²SCAN+rVV10 single point with band energies, 3 runs (12 atoms, 72 k-points, bands at 22 k-points): 30 s each on 4 vCPUs (Intel Xeon), summing to 90 s.", "Together these used 29 vCPU-minutes."]}}